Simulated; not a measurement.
{"material": "amorphous P₀.₆Ta₀.₄O₂.₅ on GaN", "family": "amorphous insulators on GaN and silicon carbide", "design": {"channel": "GaN", "host": "P", "guest": "Ta", "share": 0.4, "nitrogen": 0}, "what": "one cell of amorphous P₀.₆Ta₀.₄O₂.₅", "formula": "Ta12O75P18", "method": "Quenched from the melt with the learned potential PET-MAD, which also gave the vibrations, and relaxed with its cell in r²SCAN (our DFT code). The gap with vibrations is from one snapshot, so its difference from the gap at rest is noisy. A gap is at Γ. It passes over one filled level for every 20 anions, and up to as many empty ones that are spread over fewer than ten atoms. The optical permittivity is from r²SCAN in VASP.", "check_against_measurements": {"summary": "Barriers for holes were compared with 18 photoemission values from three groups, mostly of simple oxides on GaN. A change of insulator within one group's values was 0.63 eV off, against 1.03 eV for predicting no change, but among the metal oxides alone it was hardly better than predicting no change. Barriers for electrons failed the same check (1.6 eV off, no better than no change), and oxynitrides, the interface's own dipole and the other properties are unchecked.", "properties": {"barrier for holes": {"bar": "missed, with an error in a change of 0.63 eV, where 0.5 was allowed and predicting no change gives 1.03", "least_change_taken_as_resolved": "0.65 eV"}}, "failed": {"barrier for electrons": "an error in a change of 1.63 eV, against a bar of 0.50 and 1.60 for predicting no change"}}, "caveats": ["The hybrid's gaps of these glasses can miss those of real films by about 2 eV either way. Silica's is 9.9 eV against a measured 8.9 (Afanas'ev and Stesmans, 2000), and MgO's barriers on GaN are 2.3 eV for holes and 0.1 for electrons, against a measured 1.2 and 2.8 (Supardan and colleagues, 2019)."], "caution": "Some of these results are doubtful; see the notes after them.", "quench_ps": 14.1, "partly_crystallised": false, "density_g_cm3": 3.717, "optical_permittivity_zz": 2.635, "gap_ev": {"r2scan": 4.029, "hse06": 5.37, "dielectric_dependent_pbe0": 7.425, "dielectric_dependent_pbe0_with_vibrations": 7.121}, "cations": {"P": {"anions_around": 4.0, "median_bond_angstrom": 1.539}, "Ta": {"anions_around": 6.167, "median_bond_angstrom": 2.004}}, "largest_force_left_ev_angstrom": 0.043, "structure_from_learned_potential": {"lattice_angstrom": [[12.095, 0.0, 0.0], [0.0, 12.095, 0.0], [0.0, 0.0, 12.095]], "sites_fractional": [["O", 0.1242, 0.0321, 0.6408], ["O", 0.6482, 0.1185, 0.983], ["O", 0.4685, 0.1237, 0.3268], ["O", 0.5142, 0.707, 0.8016], ["O", 0.2873, 0.9088, 0.3635], ["O", 0.1601, 0.8367, 0.6626], ["O", 0.6053, 0.2134, 0.7284], ["O", 0.3136, 0.3146, 0.4754], ["Ta", 0.3209, 0.06, 0.3025], ["O", 0.0801, 0.7624, 0.4865], ["Ta", 0.2415, 0.2874, 0.8401], ["O", 0.7332, 0.5738, 0.7878], ["O", 0.9592, 0.1934, 0.6848], ["Ta", 0.0236, 0.714, 0.3369], ["O", 0.0284, 0.5515, 0.3865], ["O", 0.1218, 0.6185, 0.992], ["P", 0.7155, 0.2874, 0.7447], ["O", 0.1556, 0.3875, 0.3543], ["O", 0.3796, 0.6364, 0.0072], ["O", 0.4432, 0.0563, 0.0078], ["P", 0.1141, 0.5749, 0.1108], ["P", 0.392, 0.1648, 0.0445], ["P", 0.6315, 0.5039, 0.8189], ["O", 0.0507, 0.6506, 0.1886], ["O", 0.4846, 0.6674, 0.5933], ["O", 0.1587, 0.6387, 0.6362], ["P", 0.3776, 0.8394, 0.3014], ["O", 0.4775, 0.2623, 0.0494], ["O", 0.9114, 0.0379, 0.878], ["O", 0.0808, 0.8509, 0.2661], ["P", 0.467, 0.6312, 0.7138], ["O", 0.9044, 0.6337, 0.6834], ["O", 0.5308, 0.0346, 0.7934], ["O", 0.1286, 0.518, 0.7949], ["O", 0.2251, 0.5867, 0.3975], ["O", 0.3434, 0.5162, 0.5559], ["P", 0.6818, 0.0755, 0.0979], ["O", 0.322, 0.9675, 0.6461], ["O", 0.4795, 0.102, 0.6073], ["P", 0.3523, 0.0856, 0.5957], ["O", 0.9829, 0.0265, 0.2043], ["O", 0.5459, 0.5192, 0.7233], ["O", 0.4478, 0.7788, 0.3868], ["O", 0.1351, 0.4602, 0.5414], ["Ta", 0.3884, 0.5994, 0.1696], ["P", 0.5276, 0.3568, 0.131], ["P", 0.2015, 0.9518, 0.7051], ["O", 0.6262, 0.1417, 0.1921], ["O", 0.3312, 0.749, 0.2223], ["O", 0.2304, 0.553, 0.1594], ["Ta", 0.3796, 0.6317, 0.462], ["O", 0.29, 0.1699, 0.6655], ["P", 0.5847, 0.0889, 0.6892], ["Ta", 0.1041, 0.1933, 0.6439], ["O", 0.1773, 0.3734, 0.9413], ["O", 0.2279, 0.1959, 0.3231], ["O", 0.5167, 0.3032, 0.2506], ["O", 0.6344, 0.9577, 0.0935], ["O", 0.9138, 0.5705, 0.8877], ["O", 0.1572, 0.3345, 0.6956], ["O", 0.9664, 0.3489, 0.8867], ["O", 0.2086, 0.9599, 0.8245], ["Ta", 0.5641, 0.9755, 0.9393], ["P", 0.1698, 0.7436, 0.5727], ["O", 0.8308, 0.7532, 0.837], ["O", 0.0718, 0.9265, 0.0642], ["O", 0.8527, 0.8699, 0.0088], ["O", 0.32, 0.197, 0.9452], ["O", 0.6962, 0.9031, 0.8783], ["O", 0.5325, 0.6629, 0.1362], ["P", 0.7684, 0.8137, 0.9353], ["O", 0.116, 0.1804, 0.8179], ["O", 0.0463, 0.4676, 0.0891], ["O", 0.6923, 0.7295, 0.9882], ["O", 0.8855, 0.7378, 0.3417], ["O", 0.6584, 0.3799, 0.8279], ["O", 0.285, 0.7526, 0.522], ["O", 0.426, 0.9372, 0.2347], ["Ta", 0.9386, 0.0196, 0.0358], ["O", 0.7589, 0.3393, 0.6461], ["O", 0.4377, 0.4468, 0.1339], ["P", 0.5712, 0.1943, 0.3028], ["O", 0.3489, 0.6015, 0.7428], ["Ta", 0.5224, 0.6874, 0.9817], ["O", 0.5819, 0.5399, 0.927], ["O", 0.6771, 0.0336, 0.6376], ["O", 0.8056, 0.0784, 0.1123], ["O", 0.3298, 0.3938, 0.7705], ["O", 0.1191, 0.2321, 0.4911], ["Ta", 0.9507, 0.191, 0.8532], ["P", 0.0847, 0.9526, 0.1913], ["Ta", 0.0469, 0.4797, 0.9207], ["P", 0.2144, 0.282, 0.4148], ["O", 0.6394, 0.3836, 0.0971], ["P", 0.1365, 0.499, 0.4223], ["O", 0.426, 0.5703, 0.326], ["O", 0.9938, 0.1629, 0.0095], ["O", 0.1931, 0.0135, 0.2104], ["O", 0.7903, 0.2237, 0.8245], ["O", 0.3387, 0.1497, 0.1542], ["P", 0.8556, 0.6313, 0.7924], ["O", 0.3225, 0.0813, 0.4756], ["Ta", 0.2319, 0.4905, 0.6755], ["O", 0.6491, 0.2119, 0.3914], ["O", 0.4923, 0.8423, 0.9681]]}, "structure_after_r2scan": {"lattice_angstrom": [[12.214, -0.175, -0.1], [-0.175, 12.101, 0.045], [-0.1, 0.045, 11.878]], "sites_fractional": [["O", 0.118, 0.0265, 0.6382], ["O", 0.659, 0.1194, 0.9921], ["O", 0.4732, 0.1224, 0.3432], ["O", 0.5161, 0.7057, 0.8031], ["O", 0.2914, 0.9056, 0.3613], ["O", 0.1557, 0.8321, 0.6611], ["O", 0.5992, 0.2235, 0.7211], ["O", 0.31, 0.313, 0.4819], ["Ta", 0.3261, 0.059, 0.3053], ["O", 0.0797, 0.7533, 0.4824], ["Ta", 0.2328, 0.2811, 0.8418], ["O", 0.7319, 0.5808, 0.7874], ["O", 0.9528, 0.1878, 0.6758], ["Ta", 0.0273, 0.7094, 0.3269], ["O", 0.0306, 0.5437, 0.3687], ["O", 0.1322, 0.6135, 0.9802], ["P", 0.7113, 0.2953, 0.7402], ["O", 0.1612, 0.3849, 0.3473], ["O", 0.3861, 0.6313, 0.0038], ["O", 0.4497, 0.062, 0.9981], ["P", 0.1225, 0.5758, 0.1025], ["P", 0.3991, 0.1654, 0.0425], ["P", 0.6333, 0.5066, 0.8227], ["O", 0.0659, 0.6586, 0.1753], ["O", 0.4831, 0.6645, 0.5941], ["O", 0.1601, 0.6346, 0.6374], ["P", 0.3816, 0.8395, 0.2997], ["O", 0.4829, 0.2663, 0.0455], ["O", 0.8967, 0.0407, 0.8833], ["O", 0.0849, 0.8535, 0.2655], ["P", 0.4662, 0.627, 0.7168], ["O", 0.9037, 0.6444, 0.6846], ["O", 0.5415, 0.0376, 0.7918], ["O", 0.1204, 0.5099, 0.7884], ["O", 0.2237, 0.5882, 0.392], ["O", 0.337, 0.5147, 0.555], ["P", 0.6856, 0.0743, 0.1106], ["O", 0.3144, 0.9675, 0.6551], ["O", 0.4696, 0.105, 0.6104], ["P", 0.3439, 0.0851, 0.6011], ["O", 0.9926, 0.032, 0.2133], ["O", 0.544, 0.5176, 0.7273], ["O", 0.4485, 0.7799, 0.3893], ["O", 0.1298, 0.4581, 0.5351], ["Ta", 0.393, 0.5975, 0.1696], ["P", 0.5316, 0.3582, 0.1348], ["P", 0.1925, 0.948, 0.7078], ["O", 0.6254, 0.138, 0.2022], ["O", 0.3369, 0.7482, 0.2183], ["O", 0.2354, 0.5504, 0.1557], ["Ta", 0.3776, 0.6335, 0.4627], ["O", 0.2826, 0.1677, 0.6704], ["P", 0.582, 0.0975, 0.6835], ["Ta", 0.097, 0.1873, 0.6375], ["O", 0.166, 0.3655, 0.9404], ["O", 0.2357, 0.1968, 0.3179], ["O", 0.5166, 0.2986, 0.2533], ["O", 0.6352, 0.9568, 0.1011], ["O", 0.9122, 0.5706, 0.889], ["O", 0.1529, 0.328, 0.6906], ["O", 0.9572, 0.3465, 0.879], ["O", 0.1941, 0.9548, 0.8294], ["Ta", 0.5715, 0.978, 0.9414], ["P", 0.1692, 0.7393, 0.5715], ["O", 0.8352, 0.7567, 0.8446], ["O", 0.0672, 0.9356, 0.0632], ["O", 0.8519, 0.8732, 0.0201], ["O", 0.3155, 0.1974, 0.9517], ["O", 0.7003, 0.9047, 0.8807], ["O", 0.5352, 0.6662, 0.1418], ["P", 0.7707, 0.8166, 0.9403], ["O", 0.1052, 0.1751, 0.8155], ["O", 0.0479, 0.4704, 0.0876], ["O", 0.6951, 0.7302, 0.9924], ["O", 0.8902, 0.7281, 0.3225], ["O", 0.6622, 0.3836, 0.8313], ["O", 0.284, 0.7521, 0.523], ["O", 0.4307, 0.9399, 0.2355], ["Ta", 0.935, 0.0265, 0.0443], ["O", 0.7534, 0.3541, 0.643], ["O", 0.4433, 0.4463, 0.1366], ["P", 0.5736, 0.1952, 0.3121], ["O", 0.3496, 0.5961, 0.7458], ["Ta", 0.5273, 0.6894, 0.9835], ["O", 0.5875, 0.5412, 0.9331], ["O", 0.6704, 0.0502, 0.6229], ["O", 0.8078, 0.0768, 0.1328], ["O", 0.3206, 0.3912, 0.7742], ["O", 0.1172, 0.2263, 0.4822], ["Ta", 0.942, 0.1893, 0.8463], ["P", 0.0886, 0.957, 0.1921], ["Ta", 0.042, 0.4753, 0.9163], ["P", 0.2158, 0.2793, 0.4116], ["O", 0.6434, 0.388, 0.1063], ["P", 0.1365, 0.4958, 0.4132], ["O", 0.4258, 0.5691, 0.3294], ["O", 0.9881, 0.1684, 0.0091], ["O", 0.1999, 0.0156, 0.2059], ["O", 0.7836, 0.2229, 0.8146], ["O", 0.3568, 0.1453, 0.1578], ["P", 0.8558, 0.6365, 0.7948], ["O", 0.3123, 0.0781, 0.4787], ["Ta", 0.2288, 0.4855, 0.673], ["O", 0.6539, 0.2206, 0.3992], ["O", 0.4979, 0.8437, 0.9681]]}, "notes_on_the_results": {"known_limit": "Against 12 measured cases on GaN and SiC, ten of this method's conduction edges were within about 0.8 eV, as often high as low. MgO's was about 3 eV too low, and that of an oxide of Al and Ti 1.5 eV too high. So a change in the barrier for electrons between insulators was no better than predicting none. "}, "run_times": ["r²SCAN and HSE06 on the channel's crystal in our DFT code (4 atoms): 11 s on 16 vCPUs (Intel Xeon).", "melt, quench and vibrations of the glass with PET-MAD, 6 runs (105 atoms): 1,530 to 1,684 s each on 4 vCPUs (AMD EPYC).", "r²SCAN relaxation of the glass in our DFT code, 6 runs (105 atoms): 184 to 747 s each on 16 vCPUs (AMD EPYC).", "levels of the glass in our DFT code, once with HSE06 and twice with dielectric-dependent PBE0, 6 runs (105 atoms): 225 to 333 s each on 16 vCPUs (AMD EPYC).", "melt and quench of the insulator on the channel with PET-MAD, 10 runs (282 atoms): 1,010 to 1,637 s each on 16 vCPUs (AMD EPYC, Intel Xeon).", "r²SCAN relaxation of the stack in our DFT code, 10 runs (372 atoms): 543 to 917 s each on 16 vCPUs (AMD EPYC)."]}